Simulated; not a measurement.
{"formula": "Be2Ge2AsP3", "space_group": "C2", "property": "point defect", "of": {"defect": "Li on Be's site"}, "method": {"name": "HSE06 supercell at one k-point, with the atoms held where r²SCAN left them after a search in PBEsol, and corrected for its size", "program": "VASP 6.6.1, with our DFT code for the band gap and the permittivities, and pydefect 0.10.1 for the correction", "known_error": "Only two deep acceptors' levels were checked, which were 0.06 and 0.13 eV deeper than measured."}, "notes": ["Charges from +1 to −1 were calculated, in a supercell of 48 atoms whose images lie 9.8 Å apart. There, at one mean-value k-point, away from Γ, VASP relaxed eight defect structures with PBEsol, and then, with r²SCAN, the best at each charge that the defect held. A relaxation stops, often at its first step in the second functional, once it is predicted to gain under 4 meV more in the first or 8 meV in the second, and that gain is counted. One that runs out of steps may have up to 50 meV left. The size correction (after Kumagai and Oba) uses a static permittivity of 11.0 to 11.3 by axis.", "Only the nearest neighbours are listed, so longer bonds may be left out.", "A shallow level's depth isn't the hybrid's own, since the model takes its mass and permittivity from the study in r²SCAN."], "caution": "Some of these results are doubtful; see the notes after them.", "structure": {"cell": {"a": 11.739, "b": 5.235, "c": 5.241, "beta": 116.47}, "sites": [["Be", "4c", 0.1283, 0, 0.87], ["Ge", "4c", 0.1265, 0.513, 0.3815], ["As", "2a", 0, 0.2265, 0], ["P", "2b", 0, 0.7838, 0.5], ["P", "4c", 0.2499, 0.2571, 0.7739]], "relaxed_in": "r²SCAN", "starting_structure": "a calculated one from the Open Quantum Materials Database"}, "values": {"host_band_gap_eV": 1.48, "stable_charges": [0, -1], "transition_levels": [{"charges": "0/-1", "above_valence_band_eV": 0.04, "below_conduction_band_eV": 1.45, "kind": "shallow acceptor"}]}, "ground_state": {"method": "r²SCAN", "program": "our DFT code", "energy_above_hull_meV_per_atom": 4, "magnetic_order": "none"}, "notes_on_the_results": {"notes": ["VASP then ran HSE06 on two of the defect's structures and on the perfect cell, with the atoms held. Those are the states that were stable in r²SCAN or might become so, and the hybrid hasn't tested any other charge. The valence-band top is the perfect cell's highest level, moved by r²SCAN's step from its k-point to the true top, and the gap of 1.5 eV is HSE06's by our DFT code.", "As the Fermi level rises through the gap, the defect's charge goes from 0 to −1. (0/−1) is shallow: no deeper state of its hole was found, and a hydrogen-like model with a calculated band mass of 0.32 free-electron masses binds it by roughly 0.036 eV. No positive state was found to be stable in the gap.", "Counting from the valence-band top, the study from r²SCAN's energies, in the same gap, has (0/−1) shallow, about 0.036 eV from the valence-band top by a hydrogen-like model.", "At a charge of −1, it has 3 P at 2.31 Å and 1 As at 2.36 Å, where Be had 3 P at 2.18 Å and 1 As at 2.25 Å.", "In HSE06 some of the charge is in a band at a charge of 0, so that state is left out.", "These further numbers aren't settled. A state at a charge of 0 isn't counted, since some of the charge is in a band. If it is counted, then by HSE06's own states, at 0 and −1, (0/−1) lies 0.25 eV above the valence-band top. The energy of so spread a hole depends on the cell. At its one k-point, the perfect crystal's highest filled level lies 0.19 eV below the valence-band top, and the hole gains up to 0.15 eV by exchange with itself.", "The remaining notes are on the crystal's structure and ground state.", "At its size, the gap in r²SCAN is typically 20 to 40% too narrow, by our tests, and can be under half the real one."]}, "run_times": {"this_property": ["Our DFT code, r²SCAN single point, 2 runs (8 atoms): 6 s (72 k-points) and 11 s (245 k-points) on 4 vCPUs (AMD EPYC).", "Our DFT code, HSE06 single point with band energies (8 atoms, 5×5×5 k-mesh, bands at 3 k-points): 60 s on 16 vCPUs (AMD EPYC).", "Our DFT code, r²SCAN single point with band energies (8 atoms, 128 k-points, bands at 4 k-points): 6 s on 4 vCPUs (AMD EPYC 9R45).", "Our DFT code, r²SCAN DFPT Γ-point phonons, permittivity and Born charges with their ground state (8 atoms, 147 k-points, 9×9×9 k-mesh for the density and further k-points of its own for the field's response): 51 s on 16 vCPUs (AMD EPYC).", "pydefect, finite-size charge corrections, 8 runs: 2 to 3 s each on 4 vCPUs, summing to 17 s.", "Its runs, timed or not, include those on the perfect crystal, and the semilocal search for the defect's structures."]}}